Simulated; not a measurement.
{"formula": "BaNi2In", "space_group": "R-3m", "property": "electric field gradients and quadrupole couplings", "method": {"name": "r²SCAN", "program": "our DFT code", "known_error": "In our tests on 74 crystals, 83 quadrupole couplings of various elements lay typically 10% from the measured ones, and within 25% four times in five, though small ones can be far off."}, "notes": ["The gradients are for atoms at rest. Vzz is the tensor's principal value of largest size. A coupling is the size of eQVzz/h, for the isotope's tabulated quadrupole moment Q (Stone, IAEA, INDC(NDS)-0833, 2021).", "Spin–orbit coupling is left out, which can move the gradients at and beside In. In our tests it moved some heavy elements' by next to nothing, and Bi's in Bi₂Se₃ by over half.", "The gradient at Ni is less sure than the known error says. In our repeats of gradients over 0.3 × 10²¹ V/m² that passed our other checks, our DFT code's and VASP's sizes differed by over a quarter at 17 of 48 sites of Ni and 12 of 44 of Ir, against 4% of all others."], "caution": "Some of these results are doubtful; see the notes after them.", "structure": {"cell": {"a": 4.43, "c": 16.46}, "sites": [["Ba", "3a", 0, 0, 0], ["Ni", "6c", 0, 0, 0.1817], ["In", "3b", 0, 0, 0.5]], "relaxed_in": "r²SCAN", "starting_structure": "a calculated one from the Alexandria database"}, "values": {"sites": {"Ba": {"Vzz_1e21_V_per_m2": -13.9, "asymmetry": 0.0, "isotope": "137Ba", "quadrupole_coupling_size_MHz": 79.1, "highest_NQR_line_MHz": 39.6}, "Ni": {"Vzz_1e21_V_per_m2": 4.09, "asymmetry": 0.0, "isotope": "61Ni", "quadrupole_coupling_size_MHz": 16.0, "highest_NQR_line_MHz": 8.01}, "In": {"Vzz_1e21_V_per_m2": 24.0, "asymmetry": 0.0, "Vzz_axis": "along c", "isotope": "115In", "quadrupole_coupling_size_MHz": 447, "highest_NQR_line_MHz": 74.5}}}, "ground_state": {"method": "r²SCAN", "program": "our DFT code", "energy_above_hull_meV_per_atom": 101, "magnetic_order": "none"}, "notes_on_the_results": {"notes": ["By Löwdin's projections, In's p orbital along the axis of Vzz holds 0.75 electrons, and the two across it 0.92 each on average. These counts move charge from anions to cations, so they compare only between sites with like neighbours, and to about 0.03 electron. In our tests an imbalance of under 0.2 electron followed the gradient poorly.", "At Ba and Ni, a coarser mesh of k-points may change the gradient by up to a quarter, or by 0.04 × 10²¹ V/m² where it is small."]}, "run_times": {"this_property": ["Our DFT code, r²SCAN single point with electric field gradients, 2 runs (4 atoms): 13 s (5,324 k-points) and 21 s (12,800 k-points) on 16 vCPUs (AMD EPYC).", "Our DFT code, r²SCAN single point (4 atoms, 2,560 k-points): 30 s on 4 vCPUs (AMD EPYC).", "Together these used 11 vCPU-minutes."]}}